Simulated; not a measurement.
{"formula": "CuWO4", "space_group": "P-1", "property": "relaxed structure and ground state", "method": {"name": "vdW-DF2", "program": "VASP 6.6.1", "in_general": "The crystal is relaxed with density functional theory in VASP, a plane-wave PAW code, using vdW-DF2, a nonlocal van der Waals functional, with spin. DFT starts from a learned potential's guess (PET-MAD or PET-OMat) where that lies near the starting structure, and from the starting structure too where the guess goes far. A few collinear magnetic orders are tried wherever a moment survives, and the relaxation keeps the starting symmetry unless such an order lowers it. All this is at 0 K, for perfectly ordered crystals, without zero-point energy, spin–orbit coupling or a Hubbard U. VASP gives the energies, forces and stresses, and our own optimiser moves the atoms and the cell, with the stress corrected for the finite cutoff."}, "structure": {"cell": {"a": 4.881, "b": 5.025, "c": 6.145, "alpha": 87.38, "beta": 80.35, "gamma": 86.02}, "sites": [["Cu", "2i", 0.0073, 0.2502, 0.343], ["W", "2i", 0.4759, 0.2569, 0.8301], ["O", "2i", 0.2325, 0.9014, 0.3776], ["O", "2i", 0.256, 0.4323, 0.655], ["O", "2i", 0.286, 0.9567, 0.9143], ["O", "2i", 0.2894, 0.4308, 0.1203]], "relaxed_in": "vdW-DF2", "starting_structure": "a measured one from the Crystallography Open Database", "before_relaxation": {"space_group": "P-1", "cell": {"a": 4.71, "b": 4.885, "c": 5.845, "alpha": 88.35, "beta": 82.8, "gamma": 87.49}, "sites": [["Cu", "2i", 0.0065, 0.2445, 0.3392], ["W", "2i", 0.4775, 0.2553, 0.8271], ["O", "2i", 0.2365, 0.9015, 0.3802], ["O", "2i", 0.2527, 0.4255, 0.6433], ["O", "2i", 0.2825, 0.9465, 0.909], ["O", "2i", 0.2845, 0.4271, 0.1222]]}}, "values": {"volume_Å3_per_atom": 12.34, "density_g_per_cm3": 6.98, "formation_energy_eV_per_atom": -1.917, "band_gap_eV": 0.72, "least_direct_gap_eV": 0.78, "magnetic_order": "antiferromagnetic", "net_spin_moment_μB_per_formula_unit": 0.0, "largest_atomic_spin_moment_μB": 0.57}, "measured": ["Measured at an unlisted temperature: a = 4.710 Å, b = 4.885 Å, c = 5.845 Å, α = 88.35°, β = 82.80° and γ = 87.49° (Schofield et al., Acta Crystallographica B, 1997; COD 2101692). The relaxed volume is 11.2% larger. In the measured cell, the relaxed fractional coordinates put every atom within 0.08 Å of its measured place."], "notes_on_the_results": {"notes": ["Relaxed CuWO₄: space group P-1, 12 atoms in the primitive cell, 12.34 Å³ per atom, 6.98 g/cm³", "Neighbours: Cu has 6 O (4 at 1.98 to 2.06 and 2 at 2.60 to 2.66 Å) [CuO₆ octahedron, uneven bonds, angles 79 to 101°; 1 more O at 3.14 Å]. W has 6 O at 1.80 to 2.29 Å [WO₆ octahedron, uneven bonds, angles 73 to 103°]. O1 has 1 W at 1.90 Å and 2 Cu at 2.03 and 2.06 Å. O2 has 1 W at 1.80 Å and 2 Cu at 1.98 and 2.66 Å. O3 has 2 W at 1.83 and 2.29 Å (104° apart) and 1 Cu at 2.60 Å. O4 has 1 Cu at 2.01 Å and 2 W at 2.06 and 2.07 Å. The shortest Cu–Cu distance is 3.10 Å, W–W 3.27 Å and Cu–W 3.53 Å.", "Formation energy: −1.917 eV per atom, from fcc Cu (space group Fm-3m), bcc W (space group Im-3m) and O₂ molecules.", "Magnetism: antiferromagnetic, with no net moment. Spins are opposed in all of the Cu–Cu pairs at 3.10 Å and in none at 3.22 Å. The spins form alternating (1 −1 2) layers, 2.4 Å apart. The moments within atomic spheres, whose radii are about 0.4 of each atom's shortest bond and so grow with it, are Cu ±0.57, O2 ±0.04, O4 ±0.06 μB.", "This is the lowest state found from 18 collinear starts. On the structure relaxed from parallel spins, rougher runs with fewer k-points give the states these energies in meV per Cu, by the share of Cu–Cu pairs that are opposed: this order (all at 3.06 Å, none at 3.23 Å, none at 4.84 Å and all at 4.88 Å), −34; all at 3.06 Å, all at 3.23 Å, all at 4.84 Å and none at 4.88 Å, −30; all at 3.06 Å, none at 3.23 Å, all at 4.84 Å and none at 4.88 Å, −27; none at 3.06 Å, none at 3.23 Å, none at 4.84 Å and all at 4.88 Å, −26; parallel, 0. With each relaxed and with the full k-points, this state lies 36 meV per Cu below parallel spins. The list leaves out further states, from −25 up.", "Band gap (vdW-DF2): 0.72 eV, indirect. The least direct gap is 0.78 eV. That is in the zone of the magnetic cell, which is twice as large as the crystal's primitive cell and folds its bands."]}, "run_times": {"this_calculation": ["VASP, vdW-DF2 single point, 13 runs (12 atoms): from 2.3 min (60 k-points, spin-polarised, light settings) to 8.0 min (72 k-points, spin-polarised, light settings) on 16 vCPUs, summing to 54 min.", "VASP, vdW-DF2 single point, 16 runs (spin-polarised): from 2.2 min (24 atoms, 30 k-points, light settings) to 31 min (48 atoms, 24 k-points, light settings) on 32 vCPUs, summing to 1.7 h.", "The learned potential PET-OMat, finite-difference Hessian to precondition DFT's relaxation, 2 runs: 10 s (12 atoms) and 10 s (24 atoms) on 4 vCPUs.", "VASP, vdW-DF2 relaxation (12 atoms, 72 k-points, spin-polarised, 4 steps): 11 min on 16 vCPUs (AMD EPYC).", "VASP, vdW-DF2 relaxation (24 atoms, 36 k-points, spin-polarised, 7 steps): 20 min on 32 vCPUs (AMD EPYC).", "VASP, vdW-DF2 single point with band energies (24 atoms, 72 k-points, bands at 236 k-points, spin-polarised): 27 min on 32 vCPUs (AMD EPYC).", "Together these used 97 vCPU-hours."]}}